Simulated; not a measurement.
{"formula": "La6CoRh", "space_group": "R-3", "property": "Bader charges", "method": {"name": "r²SCAN, with Bader's analysis of the density", "program": "our DFT code", "known_error": "In our tests on over 100 crystals, our DFT code's and VASP's mean charges of an element differed by 0.01 e in the median, and by about 0.3 e at most, in perchlorates, where our DFT code's match a calculation with all the electrons."}, "notes": ["A Bader charge is not an oxidation state: in a salt it's usually smaller, and in an alloy it also counts how the atoms share the space.", "Our own script averages the atoms' charges, and gives any maximum of the density on a bond between two like atoms of a non-metal or metalloid to those atoms.", "Electrons between the atoms, as in an electride, count as an atom's unless the density has a maximum there.", "The remaining notes are on the crystal's structure and ground state.", "r²SCAN puts the magnetic metals Cr, Fe and Co too low in energy beside many of their compounds, so one that has been made can seem unstable, most of all where that element is among its competing phases."], "structure": {"cell": {"a": 6.876, "c": 19.881}, "sites": [["La", "18f", 0.0003, 0.3269, 0.9185], ["Co", "3a", 0, 0, 0], ["Rh", "3b", 0, 0, 0.5]], "relaxed_in": "r²SCAN", "starting_structure": "a calculated one from the Alexandria database"}, "values": {"mean_charges_e": {"La": 0.64, "Co": -1.83, "Rh": -2.01}, "mean_basin_volumes_Å3": {"La": 35.1, "Co": 27.6, "Rh": 33.3}}, "ground_state": {"method": "r²SCAN", "program": "our DFT code", "energy_above_hull_meV_per_atom": 75, "magnetic_order": "none"}, "run_times": {"this_property": ["Our DFT code, r²SCAN single point with Bader charges (8 atoms, 7×7×7 k-mesh): 70 s on 4 vCPUs (Intel Xeon)."]}}